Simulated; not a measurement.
{"formula": "Ti", "space_group": "P6_3/mmc", "property": "relaxed structure and ground state", "method": {"name": "rev-vdW-DF2", "program": "VASP 6.6.1", "in_general": "The crystal is relaxed with density functional theory in VASP, a plane-wave PAW code, using rev-vdW-DF2, a nonlocal van der Waals functional, with spin. DFT starts from a learned potential's guess (PET-MAD or PET-OMat) where that lies near the starting structure, and from the starting structure too where the guess goes far. A few collinear magnetic orders are tried wherever a moment survives, and the relaxation keeps the starting symmetry unless such an order lowers it. All this is at 0 K, for perfectly ordered crystals, without zero-point energy, spin–orbit coupling or a Hubbard U. VASP gives the energies, forces and stresses, and our own optimiser moves the atoms and the cell, with the stress corrected for the finite cutoff."}, "values": {"volume_Å3_per_atom": 16.95, "density_g_per_cm3": 4.69, "formation_energy_eV_per_atom": 0.011, "band_gap_eV": 0.0, "magnetic_order": "none"}, "structure": {"cell": {"a": 2.913, "c": 4.612}, "sites": [["Ti", "2c", "1/3", "2/3", 0.25]], "relaxed_in": "rev-vdW-DF2", "starting_structure": "a measured one from the Crystallography Open Database", "before_relaxation": {"space_group": "P6_3/mmc", "cell": {"a": 2.95, "c": 4.686}, "sites": [["Ti", "2c", "1/3", "2/3", 0.25]]}}, "measured": ["Measured at an unlisted temperature: a = 2.950 Å and c = 4.686 Å (Acta Geologica Sinica 87, 1275, 2013; COD 9017383). The relaxed volume is 4.0% smaller."], "notes_on_the_results": {"notes": ["Relaxed Ti: space group P6_3/mmc, 2 atoms in the primitive cell, 16.95 Å³ per atom, 4.69 g/cm³", "Neighbours: Ti has 12 Ti (6 at 2.85 and 6 at 2.91 Å) [anticuboctahedron].", "Formation energy: 0.011 eV per atom, from ω-Ti (space group P6/mmm; rev-vdW-DF2 puts this form 11 meV per atom lower than hcp Ti).", "Magnetism: no moments. No lower state came from starting with parallel or opposed spins.", "Band gap (rev-vdW-DF2): none, so it is a metal. The density of states at the Fermi level, averaged over about 0.1 eV, is 0.96 per eV per atom."]}, "run_times": {"this_calculation": ["VASP, rev-vdW-DF2 single point, 7 runs (light settings): from 16 s (2 atoms, 1,352 k-points) to 2.3 min (4 atoms, 784 k-points, spin-polarised) on 16 vCPUs, summing to 6.4 min.", "The learned potential PET-OMat, finite-difference Hessian to precondition DFT's relaxation, 2 runs (2 atoms): 9 to 12 s each on 4 vCPUs (Intel Xeon).", "VASP, rev-vdW-DF2 relaxation, 2 runs (2 atoms, 3 steps): 69 s (1,764 k-points) and 97 s (3,888 k-points) on 16 vCPUs (AMD EPYC).", "VASP, rev-vdW-DF2 single point with band energies (2 atoms, 1,764 k-points, bands at 259 k-points): 67 s on 16 vCPUs (Intel Xeon).", "Together these used 2.8 vCPU-hours."]}}